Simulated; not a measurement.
{"formula": "Li4Y3ThS8", "space_group": "R-3m", "property": "orbital make-up of the electronic states", "method": {"name": "r²SCAN, with Löwdin's projections of the states", "program": "our DFT code", "known_error": "In our tests on 61 crystals, our DFT code and VASP agreed within 0.05 eV on a centre and 1 point on a share nine times in ten, but another choice of orbitals often changes a share by 10 to 60% of itself, and typically moves a centre by 0.1 eV, or by 0.3 for an early metal's d and 0.7 for a metal's p."}, "notes": ["Our DFT code projects the states on free atoms' orbitals, made orthogonal by Löwdin's method, and our own script averages over energy, so counts and shares are approximate.", "A shell's centre is the mean energy of the middle 80% of its filled states, over all its element's atoms, and its marks are the means around their 10% and 90% points. Its count includes its share of the bonds, so a formally empty shell has one too.", "Energies are from the Fermi level, and states are counted down to −12 eV, or −17 for Y 4d, Th 6d and S 3p. A shell may have gaps between its marks, so its centre is a mean and needn't be a level. Weight in a distant band can pull a mark far out, and the centre too.", "Densities of states are of both spins, and are converged to about 5%, except beside narrow peaks and in dips. Those at the Fermi level are averaged over about 0.1 eV, so beside a steep edge they take in its tail.", "The rest of the states lies in shells that aren't named, such as most elements' outer s, or in no orbital, as between the atoms. Most metals' empty p shells aren't projected on, so their neighbours' counts and shares take in part of that weight.", "The d shells of Y and Th are wide enough to take in part of the neighbours' states, so their weight in the filled states and at the Fermi level can be too high.", "The f shell of Th is empty in the free atom, so its count is mixed in from other states, and its weight in the filled states and at the Fermi level depends much on the projection.", "These states are calculated without spin–orbit coupling, which would split Th 5f and Th 6d."], "values": {"filled_shells": {"Y 4d": {"electrons_per_atom": 1.8, "centre_eV": null, "lower_mark_eV": null, "upper_mark_eV": -2.0}, "Th 6d": {"electrons_per_atom": 2.5, "centre_eV": null, "lower_mark_eV": null, "upper_mark_eV": -2.0}, "Th 5f": {"electrons_per_atom": 0.6, "centre_eV": -3.92, "lower_mark_eV": -5.2, "upper_mark_eV": -2.7}, "S 3p": {"electrons_per_atom": 4.8, "centre_eV": -4.51, "lower_mark_eV": -5.8, "upper_mark_eV": -3.4}}, "states_at_the_fermi_level_per_eV_per_atom": 0.23, "mean_states_per_eV_per_atom_in_ranges_from_the_fermi_level": {"−1.5 to 0 eV": 0.042, "−0.3 to 0 eV": 0.17, "0 to 0.3 eV": 0.35, "0 to 1.5 eV": 0.63}, "shares_at_the_fermi_level_percent": {"Y 4d": 51, "Th 6d": 24, "S 3p": 12, "Th 5f": 5, "the rest": 9}, "states_at_the_fermi_level_per_eV_per_atom_of_its_element": {"Y 4d": 0.61, "Th 6d": 0.87, "Th 5f": 0.19, "S 3p": 0.053}}, "structure": {"cell": {"a": 7.849, "c": 18.58}, "sites": [["Li", "3a", 0, 0, 0], ["Li", "9e", 0.5, 0, 0], ["Y", "9d", 0.5, 0, 0.5], ["Th", "3b", 0, 0, 0.5], ["S", "6c", 0, 0, 0.2502], ["S", "18h", 0.1645, 0.8355, 0.0814]], "relaxed_in": "r²SCAN", "starting_structure": "a calculated one from the Alexandria database"}, "ground_state": {"method": "r²SCAN", "program": "our DFT code", "energy_above_hull_meV_per_atom": 36, "magnetic_order": "none"}, "notes_on_the_results": {"notes": ["Part of Y 4d lies far down, among the s bands, which pull its lower mark down to −13.2 eV, and can pull its centre too, which comes out at −5.44 eV, so neither is given as a value.", "Part of Th 6d lies far down, among the s bands, which pull its lower mark down to −14.3 eV, and can pull its centre too, which comes out at −5.96 eV, so neither is given as a value.", "Within 1.5 eV of the Fermi level the density of states, per eV and atom and averaged over about 0.1 eV, is highest (1.80) at the upper end of that range. Unaveraged, it is under 0.002, as in a gap or a very light band, from about −2.89 to −0.54 eV.", "The remaining notes are on the crystal's structure and ground state.", "The ground state's Fermi level lies about 0.5 eV above a gap of about 2.4 eV, with 1 electron between them for every 16 atoms."]}, "run_times": {"this_property": ["Our DFT code, r²SCAN single point with density of states (16 atoms, 6×6×6 k-mesh, 11×11×11 k-mesh for the density of states): 40 s on 16 vCPUs (Intel Xeon)."]}}